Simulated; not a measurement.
{"film": "PtSi", "face": "PtSi(011)", "precursor": "PtCl2(CO)2", "co_reactants": ["SiHCl3", "H2"], "about": "A calculated cycle of thermal atomic layer deposition (ALD), in growth on one face of the film itself, so it says nothing of nucleation on another material. Its values are calculated, and use a measurement only where they say so. The precursor and the process may never have been tried, and volatility wasn't calculated. * marks an adsorbed species, (g) a gas and (s) a solid. Formulas show which atoms are joined, and no multiple bonds.", "caveat": "In rev-vdW-DF2's tests of this slab with Cl, CO and an adatom, a finer k-mesh than the energies' moved an energy of adsorption by up to 0.02 eV (1.4%), and more held layers by 0.11 eV (9.7%), where the percentages are of those energies' mean size.", "series": ["Thermal ALD on PtSi(011) with SiHCl3 and then H2, in which the metal's precursor changes", "Thermal ALD on PtSi(011) from PtCl2(CO)2, in which the co-reactant changes", "Thermal ALD from PtCl2(CO)2 and SiHCl3 and then H2, in which the film or its face changes"], "conditions": "PtCl2(CO)2 at 10 Pa for 2 s, then SiHCl3 at 100 Pa for 10 s, then H2 at 100 Pa for 10 s, each followed by 5 s in vacuum.", "method": {"slab": "The slab was cut from the crystal at rev-vdW-DF2's lattice (a = 5.657, b = 3.626, c = 5.967 Å), and is 8.2 Å thick, with its lowest 50% of atoms held and Si outermost. In rev-vdW-DF2 it had the lowest surface energy of 37 endings of 9 low-index faces that aren't polar, each in its smallest cell, at chemical potentials midway between those of the film's equilibria with its two neighbouring solids.", "dft": "Plane-wave PAW DFT in our DFT code. Each adsorbed fragment and each step was calculated alone on a slab about 11 to 14 Å wide. Learned potentials proposed poses and paths, and rev-vdW-DF2 gave the structures and the adsorbates' harmonic vibrations. r²SCAN+rVV10, optB88-vdW and RPBE are single points on those. optB88-vdW is close kin to rev-vdW-DF2, so their agreement shows little. RPBE has no dispersion, and can leave a molecule unbound on those structures, which acts as a false barrier to its landing, so its kinetics means little for bulky precursors.", "network": "The steps were listed by rule: the loss of each ligand, the scissions of small fragments, chosen transfers of H and of ligands, and the ways to volatile products. A step outside that list may be faster. A metal complex or silane that any of our cycles doses is taken only in the pose in which it lands, even where a step makes it on the face. Some have a form that is lower by 0.2 to about 2 eV, so such a step can be far too slow. No step here joins C* to C2*, which can matter. ", "rates": "Harmonic transition-state theory, on the adsorbates' own modes less a saddle's lowest, with those under 50 cm⁻¹ raised to that, and ideal gases with their full entropy. There's no tunnelling, and equivalent paths count once. Diffusion and a molecule's landing in its adsorbed state are assumed to have no barrier. An atom joins or leaves a solid, with no barrier, as a bare adatom. On a flat face a lone one usually lies well above the solid, so the last ligand may leave more easily at a real step or island. A metal atom can also do so with one of the face's O, as at a kink, and in a further run with one halogen. Either can give etching, which may or may not be real. Where DFT's layers of a compound film's own elements, or of Al or Zn, gather into islands, atoms also pass straight between those and the solids, which can speed etching as well as growth, though a step's values are a lone adatom's. Other atoms first have to leave theirs.", "simulation": "Our own mean-field rate equations, with 15 sites a nm² and nothing fitted to measurements, ran from the clean face for up to 100 cycles. Residues can go on building up for thousands, so even a growth that isn't marked as still changing may later fall, or stop. By-products never return, one with a metal, Si or B but no C or H leaves no faster than its vapour pressure in that functional allows (where it isn't also a reactant, and the calculated solids and 100 Pa of O2 can make it up; RPBE's is often many powers of ten above the others', and can give false etching), and the face keeps its structure. In a cycle, residues stay on top and block the face, and a solid that their chemical potentials favour is only noted. The precursor was also run by itself, on the steps that all its cycles on this face share, and once more with its metal's carbides, nitrides, oxides and phosphides free to grow and one atomic layer of the film within reach. Any carbon of its own can also become graphite, with no barrier, in a third such run, and in no other. In those three its own O, and its N except on a nitride, are crowded as its other fragments are. No other solid has a surface of its own, so the model can miss the growth of an oxide that ends a real window. The cycles ended sooner only where they repeated exactly, or were very slow to integrate. Any others are marked as still changing if their deposit varied by over 5% plus 0.005 atoms a nm² in the last 30, unless they swing. A swing's mean can depend on the time steps. The metal and each calculated compound of the film's two elements can grow, with no barrier to nucleation or to mixing, though a bare metal atom reaches a compound only through its pure solid, and one atomic layer of the earlier film can react in each cycle, or in the whole of a reactant's run by itself. Many windows rest on that depth. Pt2Si3 is left out, as it's unstable to PtSi and Si at 300 °C in all four functionals. Si or B that nothing takes up stays adsorbed, so its dose limits itself by assumption. Bare foreign adatoms that are under 1e-20 a site name no solid, unless the face also holds islands of them, or bare carbon chains. A gas whose solids weren't calculated is assumed to have another halide's vapour pressure: PtCl2 takes PtI2's. In rev-vdW-DF2 at 300 °C, 37 pairs of one metal's like chlorides, bromides and iodides, of which at least one was under 100 Pa, differed by a mean 0.8 powers of ten (6% of the free energy of vaporisation), and Mo's and Rh's fluorides by up to 4.", "crowding": "A fragment's binding weakens as in DFT's layers of it, or of one with the same two or more atoms other than H, and steeply beyond the densest, which a small cell can make too sharp for a large ligand. Any other, and NH3, is raised by the layer's spreading pressure times its van der Waals footprint, and if it's volatile by at most its binding. Any attraction in DFT's layers is left out, unless single atoms gather into islands. A gas with a calculated vapour pressure counts as volatile above 1e-4 Pa, a sharp switch that can itself start or stop the growth. Only this cycle's own layers lend their curves, so another cycle on this face may crowd the same fragment differently. A molecule that may lie on top of the layer takes almost no room, so one that evaporates slowly can pile up past a layer. A metal complex's saddle is raised as its reactants are, and any other by the mean of its two sides. There are no hydrogen bonds between unlike species, so NH3 and H2O are hindered too much. In 5678 of our rev-vdW-DF2 calculations of a fragment or a saddle in a layer of another, made after this rule was chosen, the mean rise was 0.52 eV, and 0.80 eV by this rule, whose mean error was 0.50 eV (77% of the rises' mean size). 40% of those layers were of O, CO, Cl or F, and 75% on pure metals. A full layer can jam, since a step's products need their whole size in it, which can give a false lack of growth. Growth can be very sensitive to those sizes: making one residue 7% smaller cut one cycle's a hundredfold, and giving fragments that differ only in H their own sizes, in place of one, moved some onsets by over 200 K, in several functionals alike. The model also assumes that H crowds only H, that bare metal atoms crowd only each other, that a co-reactant's own O, N, halogen, Si, B, Al or Zn species crowd only each other (but for O beside a halide or oxide precursor), and that all the rest crowd each other. In DFT's layers those groups do crowd each other. The assumption stands in for a real layer's defects and for reactions on top of it, so the groups' amounts can add up to more than a real face holds. One further run has a single group."}, "checks_against_measurements": ["This model missed our pass mark against published processes (70% of each outcome right, and temperatures within 50 K, better than guessing their median and 75% in order). So did an earlier version, whose cases guided its changes. It ran at its own doses, on flat faces, and is fitted to no case, but wasn't built blind to any. Growth counted, self-limited or not, at any temperature that the paper tried, unless one foreign solid stayed favoured. The figures are rev-vdW-DF2's. Its new cases are too few for a pass. Of 6 processes that grew the metal, it grew it in 3, but all of those are just old cases with one more dose. In 6 that grew an oxide or a nitride, it grew no metal, but nothing else either. For 7 precursors, its temperatures of decomposition were a mean 219 K from the published ones (42% of the absolute temperature; +162 K with its sign), or 120 K (23%; +40 K) if their carbon can become graphite, against 85 K for guessing their median. Many of the published ones are only upper bounds, and one is disputed. On the old cases, which are no test of the changes, it grew the metal in 19 of the 24 that did (RPBE in 4, and rev-vdW-DF2 in 2 if every adsorbate crowds every other), and wrongly in 3 of the 11 that didn't. It was off by 78 K (16%; +58 K) in 18 lowest reported temperatures of growth, against 47 K for guessing, and by 267 K (50%; +255 K) in 8 of decomposition, or 126 K (24%; +37 K) with graphite, against 86 K. Temperatures outside 50 to 650 °C count as those ends, and without graphite 9 of the 15 precursors didn't decompose below 650 °C. Most of the processes that grew the metal burn the ligands of Ru, Rh or Ir, and none confirms the model's growth from a chloride, or of a silicide or an aluminide.", "Against the tabulated enthalpies of 26 whole reactions of 12 precursors (halides, carbonyls and RuO₄), for each molecule of precursor, the mean absolute error was 1.57 eV (47% of the mean size) in rev-vdW-DF2, 1.59 (47%) in r²SCAN+rVV10, 1.94 (57%) in optB88-vdW and 1.76 (52%) in RPBE. Every one was too far uphill in every method, so the methods' spread doesn't show this error. VASP repeated three of them in all but RPBE, and was a further 0.05 to 0.36 eV uphill (2% to 13% of the error). In rev-vdW-DF2, 93 differences between them of over 0.3 eV (5.1 on average) were 15% off, and 95% had the right sign. So rev-vdW-DF2 missed our pass mark (0.5 eV and 15%). For 3 that burn two precursors' ligands, the mean absolute error was 5.53 eV (8.9% of the mean size) in rev-vdW-DF2, 4.46 (7.1%) in r²SCAN+rVV10, 5.67 (9.1%) in optB88-vdW and 4.88 (7.8%) in RPBE. So rev-vdW-DF2 missed our pass mark (the same).", "Against 15 barriers of small molecules on Ru, Rh, Ir and NiAl, derived from measurements (three are those of functionals that match molecular beams, one of them RPBE), the mean absolute error was 0.41 eV (46% of the mean size) in rev-vdW-DF2, 0.50 (55%) in r²SCAN+rVV10, 0.35 (39%) in optB88-vdW and 0.16 (18%) in RPBE. On average rev-vdW-DF2 put the 7 from the gas 0.56 eV (77%) too low, the 5 splittings on the surface 0.29 eV (31%) too low and the 3 recombinations 0.28 eV (22%) too high. In rev-vdW-DF2, 29 differences between them of over 0.2 eV (0.87 on average) were 58% off, and 86% had the right sign. So rev-vdW-DF2 missed our pass mark (0.2 eV and 25%, with differences under 50% off and 85% right in sign). RPBE met it. Trends between faces are barely tested. No measured case had a halogen, a precursor or a large ligand, or was on Mo or a silicide.", "Against 9 binding energies of H, O and small molecules on Ru, Rh and Ir, derived from measurements, the mean absolute error was 0.33 eV (29% of the mean size) in rev-vdW-DF2, 0.49 (43%) in r²SCAN+rVV10, 0.33 (29%) in optB88-vdW and 0.29 (25%) in RPBE. In rev-vdW-DF2, all of them were too strong. RPBE's error is mostly that of NH₃ and two alkanes, which it binds too weakly or not at all. In rev-vdW-DF2, 7 differences between them of over 0.2 eV (0.61 on average) were 25% off, and 100% had the right sign. So rev-vdW-DF2 missed our pass mark (0.2 eV and 25%, with differences under 50% off and 85% right in sign). Trends between faces are barely tested. No measured case had a halogen, a precursor or a large ligand, or was on Mo or a compound."], "this_network": {"fragments": 59, "steps": {"with a saddle": 87, "with no saddle on their lowest proposed path": 4, "with an estimated top": 3, "dropped, since a fragment of theirs falls apart by itself": 2}, "layers": 16}, "how_steps_are_given": "Each functional's list is the reaction energy and the barrier (electronic, in eV), and log10 of the rate constant per second at 200, 300 and 400 °C. All are for the bare face, and count from reactants that lie apart, so crowding changes them. A rate is the constant times each reactant's coverage, and a landing's is for one site at its dose's pressure. The bonds and the prefactor are rev-vdW-DF2's, and the prefactor goes with the electronic barrier at 300 °C. The lists of fastest steps rank only scissions, chosen transfers and desorption, and not additions or most other reverse steps, which may be faster.", "cycle": {"simulation": "rev-vdW-DF2's at 325 °C", "outcome": "self-limited growth, off the film's composition", "its last cycle's balance for each Pt atom, to two figures, without traces but with side reactions, which an endless supply of gas can make huge": "PtCl2(CO)2(g) + 9.3 SiHCl3(g) → 0.015 Pt6Si5(s) + 0.45 Pt2Si(s) + 5.2 SiCl4(g) + 3.6 SiCl2(g) + 2 CO(g) + 3.6 H2(g) + 2.1 HCl(g)", "route": "One closed route along that cycle's net flows, for one unit of Pt2Si. Others run beside it, so its net reaction needn't be the balance. On balance this route takes up no H2.", "net": {"reaction": "2 PtCl2(CO)2(g) + 8 SiHCl3(g) → Pt2Si(s) + 7 SiCl4(g) + 4 CO(g) + 4 H2(g)", "electronic energy, and free energy at 200, 300 and 400 °C with each gas at 1 bar, in eV": {"rev-vdW-DF2": [-2.71, -5.35, -5.83, -6.3], "r²SCAN+rVV10": [-3.05, -5.69, -6.16, -6.63], "optB88-vdW": [-2.62, -5.26, -5.73, -6.2], "RPBE": [-1.77, -4.41, -4.89, -5.36]}, "agreement": "The functionals agree on the sign at 300 °C, where they differ by up to 1.27 eV, or 22% of its mean size.", "by_other_methods": {"about": "Enthalpy at 298 K, partly from measurement. The gases and the solid's free atoms are in each method, in Gaussians, with rev-vdW-DF2's vibrations. The atoms condense by their elements' measured enthalpies of sublimation (CRC Handbook, 2000), and a compound forms from its elements in rev-vdW-DF2. It has no spin–orbit coupling, whose lowering of a heavy atom would put deposition further downhill. No rate or simulation uses it. Against the tabulated enthalpies of 12 reductions of gaseous halides and oxides by H₂, the mean absolute error was 0.46 eV (20% of the mean size) in ωB97M-V, 0.55 (23%) in ωB97M(2) and 0.35 (15%) in CCSD(T). So ωB97M-V missed our pass mark (0.5 eV and 15%). On the 26 reactions by which the slabs' methods were checked, the mean absolute error was 0.72 eV (21% of the mean size) in ωB97M-V, 0.85 (25%) in ωB97M(2) and 0.32 (9.4%) in CCSD(T). On the 3 that burn ligands, the mean absolute error was 1.68 eV (2.7% of the mean size) in ωB97M-V, 1.68 (2.7%) in ωB97M(2) and 0.32 (2.1%) in CCSD(T) (on the 1 that gave a value). No scored case had Rh or Ir.", "enthalpy_at_25_°C_eV": {"CCSD(T)": -4.75, "ωB97M-V": -5.31, "ωB97M(2)": -4.28}}}, "doses": [{"dose": "PtCl2(CO)2", "sum": "2 PtCl2(CO)2(g) → 2 Pt* + 4 CO(g) + 4 Cl*", "steps": [{"step": "PtCl2(CO)2(g) → PtCl2(CO)2*", "times": "2", "rev-vdW-DF2": [-1.77, 0.0, 3.7, 3.6, 3.6], "r²SCAN+rVV10": [-2.07, 0.0, 3.7, 3.6, 3.6], "optB88-vdW": [-1.81, 0.0, 3.7, 3.6, 3.6], "RPBE": [-0.18, 0.0, 1.0, 0.9, 0.8]}, {"step": "PtCl2(CO)2* → Pt(CO)2* + 2 Cl*, with no saddle by assumption", "times": "2", "note": "Many starts of PtCl2(CO)2* fell apart as they relaxed on the learned potential PET-MAD, so the simulation lets it split and rejoin with no saddle, beside any path that has one. DFT didn't test that.", "reaction_energy_eV": {"rev-vdW-DF2": -2.69, "r²SCAN+rVV10": -3.08, "optB88-vdW": -2.63, "RPBE": -3.33}}, {"step": "Pt(CO)2* → Pt(CO)* + CO*", "times": "2", "rev-vdW-DF2": [0.31, 0.62, 5.8, 6.9, 7.7], "r²SCAN+rVV10": [0.28, 0.75, 4.4, 5.8, 6.7], "optB88-vdW": [0.3, 0.6, 6.0, 7.1, 7.9], "RPBE": [0.2, 0.75, 4.4, 5.8, 6.7], "bonds_at_the_saddle": "Pt–C 2.75 Å", "log10_prefactor": 12.4}, {"step": "Pt(CO)* → Pt* + CO*", "times": "2", "rev-vdW-DF2": [1.42, 1.52, -3.3, -0.5, 1.4], "r²SCAN+rVV10": [1.51, 1.63, -4.5, -1.5, 0.6], "optB88-vdW": [1.4, 1.51, -3.3, -0.5, 1.4], "RPBE": [1.72, 1.84, -6.7, -3.4, -1.0], "bonds_at_the_saddle": "Pt–C 2.82 Å", "log10_prefactor": 12.8}, {"step": "CO* → CO(g)", "times": "4", "rev-vdW-DF2": [0.64, 0.64, 9.2, 10.2, 10.9], "r²SCAN+rVV10": [0.78, 0.78, 7.7, 9.0, 9.9], "optB88-vdW": [0.61, 0.61, 9.5, 10.5, 11.1], "RPBE": [0.34, 0.34, 12.4, 12.8, 13.1], "log10_prefactor": 15.9}]}, {"dose": "SiHCl3", "sum": "2 Pt* + 8 SiHCl3(g) + 4 Cl* → Pt2Si(s) + 7 SiCl4(g) + 4 H2(g)", "steps": [{"step": "SiHCl3(g) → SiHCl3*", "times": "8", "rev-vdW-DF2": [-0.37, 0.0, 4.8, 4.8, 4.6], "r²SCAN+rVV10": [-0.42, 0.0, 4.8, 4.8, 4.8], "optB88-vdW": [-0.49, 0.0, 4.8, 4.8, 4.8], "RPBE": [0.23, 0.23, -1.1, -0.5, 0.1]}, {"step": "SiHCl3* → SiCl3* + H*", "times": "8", "rev-vdW-DF2": [-1.34, 0.31, 9.5, 9.9, 10.2], "r²SCAN+rVV10": [-1.62, 0.29, 9.6, 10.0, 10.3], "optB88-vdW": [-1.28, 0.38, 8.7, 9.2, 9.7], "RPBE": [-1.25, 0.34, 9.1, 9.6, 10.0], "bonds_at_the_saddle": "Si–H 1.63 Å", "log10_prefactor": 12.6}, {"step": "SiCl3* → SiCl2* + Cl*", "rev-vdW-DF2": [-0.36, 0.37, 8.9, 9.5, 10.0], "r²SCAN+rVV10": [-0.33, 0.48, 7.6, 8.5, 9.1], "optB88-vdW": [-0.31, 0.41, 8.4, 9.1, 9.6], "RPBE": [-0.18, 0.7, 5.3, 6.6, 7.5], "bonds_at_the_saddle": "Si–Cl 2.69 Å", "log10_prefactor": 12.8}, {"step": "SiCl2* → SiCl* + Cl*", "rev-vdW-DF2": [-0.47, 0.37, 9.0, 9.7, 10.1], "r²SCAN+rVV10": [-0.6, 0.35, 9.1, 9.8, 10.2], "optB88-vdW": [-0.43, 0.42, 8.5, 9.2, 9.8], "RPBE": [-0.52, 0.47, 7.9, 8.7, 9.3], "bonds_at_the_saddle": "Si–Cl 3.04 Å", "log10_prefactor": 12.9}, {"step": "SiCl* → Cl* + Si*", "rev-vdW-DF2": [-0.25, 0.35, 8.9, 9.5, 10.0], "r²SCAN+rVV10": [-0.47, 0.43, 8.0, 8.8, 9.3], "optB88-vdW": [-0.22, 0.36, 8.8, 9.4, 9.9], "RPBE": [-0.34, 0.45, 7.8, 8.6, 9.2], "bonds_at_the_saddle": "Si–Cl 2.35 Å", "log10_prefactor": 12.6}, {"step": "SiCl3* + Cl* → SiCl4*", "times": "7", "rev-vdW-DF2": [1.49, 2.01, -8.9, -5.1, -2.5], "r²SCAN+rVV10": [1.73, 2.28, -11.8, -7.5, -4.5], "optB88-vdW": [1.45, 1.99, -8.7, -5.0, -2.4], "RPBE": [1.35, 2.14, -10.2, -6.2, -3.4], "bonds_at_the_saddle": "Si–Cl 2.13 Å", "log10_prefactor": 12.6}, {"step": "SiCl4* → SiCl4(g)", "times": "7", "rev-vdW-DF2": [0.39, 0.39, 12.2, 12.7, 13.0], "r²SCAN+rVV10": [0.44, 0.44, 11.6, 12.2, 12.6], "optB88-vdW": [0.51, 0.51, 10.9, 11.6, 12.1], "RPBE": [-0.24, 0.0, 13.0, 13.1, 13.1], "log10_prefactor": 16.1}, {"step": "2 H* → H2*", "times": "4", "rev-vdW-DF2": [1.23, 1.66, -3.5, -0.6, 1.4], "r²SCAN+rVV10": [1.59, 1.9, -6.1, -2.7, -0.3], "optB88-vdW": [1.2, 1.7, -4.0, -1.0, 1.1], "RPBE": [1.2, 1.7, -3.9, -0.9, 1.2], "bonds_at_the_saddle": "H–H 0.98 Å", "log10_prefactor": 14.0}, {"step": "H2* → H2(g)", "times": "4", "rev-vdW-DF2": [0.05, 0.05, 11.8, 11.7, 11.6], "r²SCAN+rVV10": [0.05, 0.05, 11.8, 11.8, 11.7], "optB88-vdW": [0.07, 0.07, 11.6, 11.5, 11.5], "RPBE": [-0.01, 0.0, 12.4, 12.3, 12.1], "log10_prefactor": 12.2}, {"step": "Pt* → Pt(s)", "times": "2", "reaction_energy_eV": {"rev-vdW-DF2": -0.51, "r²SCAN+rVV10": -0.51, "optB88-vdW": -0.49, "RPBE": -0.42}}, {"step": "Pt(s) + Si* → PtSi(s)", "times": "2", "reaction_energy_eV": {"rev-vdW-DF2": -1.54, "r²SCAN+rVV10": -1.6, "optB88-vdW": -1.52, "RPBE": -1.53}}, {"step": "2 PtSi(s) → Pt2Si(s) + Si*", "reaction_energy_eV": {"rev-vdW-DF2": 0.81, "r²SCAN+rVV10": 0.72, "optB88-vdW": 0.77, "RPBE": 0.7}}]}]}, "competing_reactions": {"fastest_steps_of_each_reactant_and_ligand": {"PtCl2(CO)2*": [{"step": "PtCl2(CO)2* → PtCl(CO)2* + Cl*", "note": "Its lowest proposed path had no saddle. Any further barrier is the height of a pose on that path over the lowest one.", "rev-vdW-DF2": [-1.25, 0.0, 13.0, 13.1, 13.1], "r²SCAN+rVV10": [-1.48, 0.0, 13.0, 13.1, 13.1], "optB88-vdW": [-1.25, 0.0, 13.0, 13.1, 13.1], "RPBE": [-1.7, 0.0, 13.0, 13.1, 13.1], "log10_prefactor": 13.1}, {"step": "PtCl2(CO)2* → Pt(CO)2* + 2 Cl*, with no saddle by assumption", "values": "as above"}, {"step": "PtCl2(CO)2* → PtCl2(CO)* + CO*", "note": "Its top isn't a converged saddle, but is held where a learned potential's was.", "rev-vdW-DF2": [-0.44, 11.3, 11.6, 11.8], "r²SCAN+rVV10": [-0.62, 0.07, 12.2, 12.3, 12.4], "optB88-vdW": [-0.46, 0.09, 11.9, 12.1, 12.2], "RPBE": [-1.12, 0.0, 13.0, 13.1, 13.1], "log10_prefactor": 12.9}, {"step": "PtCl2(CO)2* → PtCl2(CO)2(g)", "rev-vdW-DF2": [1.77, 1.77, -1.2, 1.9, 4.1], "r²SCAN+rVV10": [2.07, 2.07, -4.4, -0.7, 1.8], "optB88-vdW": [1.81, 1.81, -1.7, 1.5, 3.8], "RPBE": [0.18, 0.18, 13.0, 13.1, 13.1], "log10_prefactor": 17.4}], "SiHCl3*": [{"step": "SiHCl3* → SiHCl3(g)", "rev-vdW-DF2": [0.37, 0.37, 12.6, 13.0, 13.1], "r²SCAN+rVV10": [0.42, 0.42, 12.1, 12.6, 13.0], "optB88-vdW": [0.49, 0.49, 11.3, 12.0, 12.5], "RPBE": [-0.23, 0.0, 13.0, 13.1, 13.1], "log10_prefactor": 16.3}, {"step": "SiHCl3* → SiCl3* + H*", "values": "as above"}, {"step": "SiHCl3* → SiHCl2* + Cl*", "rev-vdW-DF2": [-1.38, 0.47, 7.3, 8.2, 8.8], "r²SCAN+rVV10": [-1.63, 0.49, 7.1, 8.0, 8.7], "optB88-vdW": [-1.32, 0.49, 7.1, 8.1, 8.7], "RPBE": [-1.29, 0.69, 5.0, 6.3, 7.2], "bonds_at_the_saddle": "Si–Cl 2.13 Å", "log10_prefactor": 12.4}], "H2*": [{"step": "H2* → H2(g)", "values": "as above"}, {"step": "H2* → 2 H*", "rev-vdW-DF2": [-1.23, 0.43, 6.1, 6.7, 7.1], "r²SCAN+rVV10": [-1.59, 0.31, 7.4, 7.8, 8.0], "optB88-vdW": [-1.2, 0.5, 5.3, 6.1, 6.6], "RPBE": [-1.2, 0.5, 5.4, 6.1, 6.6], "bonds_at_the_saddle": "H–H 0.98 Å", "log10_prefactor": 10.5}, {"step": "H2* + Cl* → HCl* + H*", "rev-vdW-DF2": [0.71, 1.12, -1.6, 0.4, 1.7], "r²SCAN+rVV10": [0.7, 1.09, -1.2, 0.6, 1.9], "optB88-vdW": [0.74, 1.23, -2.7, -0.6, 0.9], "RPBE": [0.74, 1.23, -2.6, -0.5, 0.9], "bonds_at_the_saddle": "H–H 1.11 Å, H–Cl 1.52 Å", "log10_prefactor": 10.2}], "CO*": [{"step": "CO* → CO(g)", "values": "as above"}, {"step": "CO* → C* + O*", "rev-vdW-DF2": [0.87, 2.24, -11.6, -7.5, -4.7], "r²SCAN+rVV10": [0.71, 2.41, -13.4, -9.0, -6.0], "optB88-vdW": [0.82, 2.19, -11.1, -7.1, -4.3], "RPBE": [1.08, 2.52, -14.6, -10.0, -6.7], "bonds_at_the_saddle": "C–O 2.20 Å", "log10_prefactor": 12.2}]}, "the_precursor_alone": {"about": "One dose and purge of the precursor on the clean face at 400 °C, in rev-vdW-DF2's simulation.", "gases_given_off_less_taken_up_per_nm2": {"CO(g)": 18, "PtCl2(CO)2(g)": -8.9, "SiCl4(g)": 3.1, "SiCl2(g)": 0.16, "Cl2(g)": 0.02}, "left_on_each_nm2": {"Pt*": 7.8, "Cl*": 5.1}, "one_of_its_routes": "PtCl2(CO)2(g) → Pt* + 2 CO(g) + 2 Cl*", "steps": [{"step": "PtCl2(CO)2(g) → PtCl2(CO)2*", "values": "as above"}, {"step": "PtCl2(CO)2* → Pt(CO)2* + 2 Cl*, with no saddle by assumption", "values": "as above"}, {"step": "Pt(CO)2* → Pt(CO)* + CO*", "values": "as above"}, {"step": "Pt(CO)* → Pt* + CO*", "values": "as above"}, {"step": "CO* → CO(g)", "times": "2", "values": "as above"}]}, "by_thermodynamics": {"about": "Each reactant's most favourable overall reaction by itself or with the film, whatever its rate, among the calculated solids and this network's gases, by rev-vdW-DF2's free energy at 300 °C.", "PtCl2(CO)2": {"reaction": "4 PtSi(s) + PtCl2(CO)2(g) → 5/2 Pt2Si(s) + SiO2(s) + 2 C(s) + 1/2 SiCl4(g)", "electronic energy, and free energy at 200, 300 and 400 °C with each gas at 1 bar, in eV": {"rev-vdW-DF2": [-7.6, -6.58, -6.39, -6.19], "r²SCAN+rVV10": [-8.56, -7.54, -7.35, -7.15], "optB88-vdW": [-7.96, -6.94, -6.74, -6.54], "RPBE": [-6.26, -5.24, -5.05, -4.85]}, "agreement": "The functionals agree on the sign at 300 °C, where they differ by up to 2.30 eV, or 36% of its mean size."}, "SiHCl3": {"reaction": "SiHCl3(g) → 1/4 Si(s) + 3/4 SiCl4(g) + 1/2 H2(g)", "electronic energy, and free energy at 200, 300 and 400 °C with each gas at 1 bar, in eV": {"rev-vdW-DF2": [-0.01, -0.08, -0.09, -0.1], "r²SCAN+rVV10": [0.0, -0.07, -0.08, -0.09], "optB88-vdW": [0.0, -0.06, -0.07, -0.09], "RPBE": [0.08, 0.01, 0.0, -0.01]}, "agreement": "The functionals disagree on the sign at 300 °C, where they differ by up to 0.09 eV."}, "H2": "none"}, "decomposition_in_the_gas": {"method": "Single points in Gaussian bases in our DFT code, on PBE0-D3(BJ) structures, for the single steps that a search with the learned potential OrbMol-v2 found likeliest. Saddles have transition-state theory's rates, and bonds that break without one a ceiling, from rejoining at every collision. The rates are for 10 Pa of the vapour in 100 Pa of N2, and are forward ones alone, so less is lost where the products rejoin. Surfaces, chains and routes of several steps aren't counted, and can be far faster. Against 5 measured rates of silanes' and aluminium alkyls' eliminations at high pressure, the rates were off by a mean factor of 18.1 in ωB97M-V, 19.8 in PBE0-D3(BJ) and 86.0 in r²SCAN-D4. As free-energy barriers, in ωB97M-V, 8 differences between them of over 0.2 eV (0.68 on average) were 29% off, and 100% had the right sign. So ωB97M-V missed our pass mark (tenfold, with differences under 50% off and 85% right in sign). No transition metal's rate was checked, nor the slowing at low pressure. These rates aren't in the simulation.", "PtCl2(CO)2": {"fastest_at_400_°C": "PtCl2(CO)2 → PtCl2(CO) + CO", "log10 of a ceiling on the calculated channels' forward rate per second at 200, 300 and 400 °C": {"ωB97M-V": [-1.7, 0.8, 2.4], "PBE0-D3(BJ)": [-3.1, -0.3, 1.5], "r²SCAN-D4": [-3.8, -0.8, 1.1], "ωB97M(2)": [-2.8, 0.0, 1.8], "CCSD(T)": [-2.1, 0.5, 2.2]}}, "SiHCl3": {"fastest_at_400_°C": "SiHCl3 → SiCl2 + HCl", "log10 of the calculated channels' forward rate per second at 200, 300 and 400 °C": {"ωB97M-V": [-18.0, -12.5, -8.6], "PBE0-D3(BJ)": [-16.2, -11.0, -7.4], "r²SCAN-D4": [-15.6, -10.5, -7.0], "ωB97M(2)": [-18.8, -13.1, -9.2], "CCSD(T)": [-18.4, -12.8, -8.9]}}, "H2": {"fastest_at_400_°C": "H2 → 2 H", "log10 of a ceiling on the calculated channels' forward rate per second at 200, 300 and 400 °C": {"ωB97M-V": [-39.8, -31.6, -25.8], "PBE0-D3(BJ)": [-38.0, -30.1, -24.5], "r²SCAN-D4": [-39.4, -31.3, -25.6], "ωB97M(2)": [-39.8, -31.6, -25.8], "CCSD(T)": [-40.2, -31.9, -26.1]}}}}, "simulated_growth": {"about": "Simulated every 25 °C. Growth is the metal's atoms a nm² in the last cycle, and counts from 0.15. It's unlimited, as in chemical vapour deposition, if it's over 30 or if a dose of the precursor by itself still deposits over a quarter as much after 200 to 1,900 s of it, on the shared steps, which lack any traps or routes that this cycle's add. That deposit may then still be changing, by tenfold or more. What one reactant deposits otherwise is named at about that share, and etching is a net loss of the metal. Such rates assume an endless supply of gas. Self-limited growth needn't be saturated, since the cycle may clear the residues that stop a reactant by itself. A window is where growth is self-limited, the metal's share of the deposit is within 9 at.% of the film's, the precursor doesn't go on depositing with its residues, and no foreign solid is named. One is named only if it's favoured at the end of every dose (in unlimited growth, of the precursor's), among the elements and the incomplete set of compounds, nearly all binary, that were calculated. The face also has to hold over one atom a nm² of each of its foreign elements, even if only in whole ligands, so a solid may be favoured within a window too. Of several, the one that gains most for each of its atoms is named, though another may be more stable. All four functionals put every checked deposition from a halide, a carbonyl or RuO4 too far uphill, by about half of its enthalpy's mean size, so a lack of growth, or etching, may be false even where they agree.", "doubt": "Any metal from the precursor by itself grows at this compound face's rates, though it would soon cover the face, so such growth may be false. The precursor's carbon has no sink in the model's main runs, so any that stays shuts the face, and limits the growth by assumption. A lack of deposition by the precursor alone, or a window's upper end, is therefore no sign that it's stable. In the other limit, if its carbon can also become graphite with no barrier, which may be too easy, the precursor alone first goes on depositing at 450 °C in rev-vdW-DF2. Only bare C atoms and chains become graphite, so any other fragments can jam the face, and delay that by over 100 K. Near or below the simulated amounts of Pt*, DFT's layers rebuild the face or react, so their saturation is unsure, and a real face may go on reacting.", "rev-vdW-DF2": {"°C": [100, 150, 200, 250, 300, 350, 400], "Pt in a cycle": [0, 0, 0.032, 0.81, 1.3, 1.7], "Si in a cycle": [0, 0, 0.016, 0.077, 0.42, 0.67, 0.85], "Pt from the precursor alone, with no sink for its carbon": [0, 0, 0, 0, 0, 0, 0.042], "Pt from the precursor alone, if its residues can form solids, and its carbon graphite, with no barrier": [0, 0, 0, 0, 0, 0, 0.042], "earlier_cycles_that_did_grow_where_the_last_doesn't,_if_ten_or_more": {"225 °C": 21}, "C left in broken ligands by its first dose": [0, 0, 0, 0, 0, 0, 0], "at_225_°C_where_the_cycles_give_no_growth": {"left_on_each_nm2": {"H*": 5.0, "Cl*": 4.8, "SiCl3*": 3.2, "Pt(CO)*": 0.37}}}, "r²SCAN+rVV10": {"°C": [100, 150, 200, 250, 300, 350, 400], "Pt in a cycle": [0, 0, 0.0065, 0.016, 0.085, 0.57, 1.4], "Si in a cycle": [0, 0, 0, 0.0078, 0.043, 0.3, 0.75], "Pt from the precursor alone, with no sink for its carbon": [0, 0, 0, 0, 0, 0, 0], "Pt from the precursor alone, if its residues can form solids, and its carbon graphite, with no barrier": [0, 0, 0, 0, 0, 0, 0], "earlier_cycles_that_did_grow_where_the_last_doesn't,_if_ten_or_more": {"300 °C": 17}, "C left in broken ligands by its first dose": [0, 0, 0, 0, 0, 0, 0], "at_300_°C_where_the_cycles_give_no_growth": {"left_on_each_nm2": {"Cl*": 5.0, "H*": 5.0, "SiCl3*": 3.2}, "most_limiting_step": "SiCl3* + Cl* → SiCl4*, in the dose and purge of SiHCl3. Its barrier on the bare face is 2.28 eV. Made ten times faster both ways, it raises the growth a few cycles later from 0.085 to 0.29, the most of 14 tried that pile up no residue. Over the last 20 of 200 more cycles the mean growth is 0.29 with that haste, and 0.085 without."}}, "optB88-vdW": {"°C": [100, 150, 200, 250, 300, 350, 400], "Pt in a cycle": [0, 0, 0.018, 0.13, 0.82, 1.4, 2.6], "Si in a cycle": [0, 0, 0.0088, 0.065, 0.42, 0.74, 1.3], "Pt from the precursor alone, with no sink for its carbon": [0, 0, 0, 0, 0, -0.011, 0.03], "Pt from the precursor alone, if its residues can form solids, and its carbon graphite, with no barrier": [0, 0, 0, 0, 0, -0.011, 0.03], "still_changing_in_the_last_cycle": "200 to 225 °C", "earlier_cycles_that_did_grow_where_the_last_doesn't,_if_ten_or_more": {"225 °C": 11, "250 °C": 13}, "C left in broken ligands by its first dose": [0, 0, 0, 0, 0, 0, 0], "at_250_°C_where_the_cycles_give_no_growth": {"left_on_each_nm2": {"Cl*": 5.0, "H*": 4.9, "SiCl3*": 3.1, "Pt(CO)*": 0.11}, "most_limiting_step": "SiCl3* + Cl* → SiCl4*, in the dose and purge of PtCl2(CO)2. Its barrier on the bare face is 1.99 eV. Made ten times faster both ways, it raises the growth a few cycles later from 0.13 to 0.56, the most of 14 tried that pile up no residue. Over the last 20 of 200 more cycles the mean growth is 0.56 with that haste, and 0.13 without."}}, "RPBE": {"outcomes": {"50 to 300 °C": "no growth of PtSi", "325 to 350 °C": "self-limited growth, off the film's composition", "375 to 400 °C": "no growth of PtSi", "425 to 525 °C": "self-limited growth, off the film's composition", "550 to 650 °C": "unlimited growth, off the film's composition"}, "°C": [100, 150, 200, 250, 300, 350, 400], "Pt in a cycle": [0, 0, 0, 0, 0.023, 0.2, 0.13], "Si in a cycle": [-0.0091, 0, 0, 0, 0.012, 0.026, 0], "Pt from the precursor alone, with no sink for its carbon": [0, 0, 0, 0, 0, 0, 0], "Pt from the precursor alone, if its residues can form solids, and its carbon graphite, with no barrier": [0, 0, 0, 0, 0, 0, 0], "still_changing_in_the_last_cycle": "325 and 375 to 400 °C", "where_the_film_loses_almost_only_Si,_which_can't_last": "75 to 100 °C", "C left in broken ligands by its first dose": [0, 0, 0, 0, 0, 0, 0], "at_300_°C_where_the_cycles_give_no_growth": {"left_on_each_nm2": {"Pt*": 6.2, "H*": 3.3, "Pt(CO)*": 3.2, "Cl*": 2.4}}}, "rev-vdW-DF2, if every adsorbate crowds every other": {"50 to 425 °C": "no growth of PtSi", "450 to 650 °C": "unlimited growth, off the film's composition"}, "rev-vdW-DF2, if a metal atom can join or leave the film with one halogen, as at a kink": {"50 to 225 °C": "no growth of PtSi", "250 to 500 °C": "self-limited growth, off the film's composition", "525 °C": "unlimited growth, off the film's composition", "550 to 650 °C": "unlimited growth, off the film's composition; a dose converts or removes nearly all of the main solid within reach, so the amounts may depend on that assumed depth"}}, "one_simulated_cycle": {"about": "Cycle 6 of rev-vdW-DF2's simulation at 325 °C, on each nm². Only the largest amounts are given.", "doses": [{"dose": "PtCl2(CO)2", "gases_given_off_less_taken_up": {"CO(g)": 2.2, "PtCl2(CO)2(g)": -1.1, "HCl(g)": 0.58, "SiCl4(g)": 0.49, "H2(g)": 0.12, "SiHCl3(g)": 0.0062}, "left_after_its_purge": {"Cl*": 5.1, "Pt*": 1.2, "H*": 0.33}, "change_in_solids": {"Pt2Si(s)": 0.42, "Pt6Si5(s)": -0.14, "PtSi(s)": -0.091}}, {"dose": "SiHCl3", "gases_given_off_less_taken_up": {"SiHCl3(g)": -12, "H2(g)": 5.2, "SiCl4(g)": 5.1, "SiCl2(g)": 3.9, "HCl(g)": 1.0}, "left_after_its_purge": {"Cl*": 5.1, "SiCl3*": 2.1, "H*": 0.83}, "change_in_solids": {"Pt2Si(s)": 0.43, "Pt6Si5(s)": 0.054, "PtSi(s)": 0.032}}, {"dose": "H2", "gases_given_off_less_taken_up": {"SiHCl3(g)": 1.5, "H2(g)": -1.3, "HCl(g)": 0.72, "SiCl4(g)": 0.14, "SiCl2(g)": 0.12}, "left_after_its_purge": {"Cl*": 5.1, "H*": 1.2, "SiCl3*": 0.13}, "change_in_solids": {"Pt2Si(s)": -0.35, "Pt6Si5(s)": 0.1, "PtSi(s)": 0.07}}]}, "simulated_window_up_to_400_°C": {"rev-vdW-DF2": "none", "r²SCAN+rVV10": "none", "optB88-vdW": "none", "RPBE": "none", "agreement": "No functional has one.", "rev-vdW-DF2, if every adsorbate crowds every other": "none", "rev-vdW-DF2, if a metal atom can join or leave the film with one halogen, as at a kink": "none", "self-limited growth, without the window's other conditions": {"rev-vdW-DF2": "250 to 400 °C", "r²SCAN+rVV10": "325 to 400 °C", "optB88-vdW": "275 to 400 °C", "RPBE": "325 to 350 °C"}}}